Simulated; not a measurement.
{"formula": "Rb2AgCrSe4", "space_group": "Fddd", "property": "magnetic ground state among collinear orders", "method": {"name": "r²SCAN+rVV10", "program": "dft", "known_error": "On metals of V to Ni other than oxides and halides in our tests, it told rightly whether a magnet has a net moment or is an antiferromagnet in 82 of 96, made strong magnets' net moments 14% too large on average, and gave moments to 13 of 22 that have no magnetic order. Its competing phases and elements may have used any of our builds. Put on one zero, their energies agreed within 0.13 meV per atom in nine of ten, but about one magnetic run in fifty ended in another state."}, "notes": ["The moments are spins alone, and a site's is that within a sphere whose radius is about 0.4 of its atom's shortest bond.", "The polarisation is averaged over about 0.1 eV.", "Without a U, r²SCAN+rVV10 can turn an insulating sulfide or selenide with moments into a metal, as r²SCAN did GaV₄S₈ in our tests, though most such metals had no gap in HSE06 either.", "r²SCAN+rVV10 can give a metal moments that are too large, or that the real one lacks, and can choose the wrong order."], "caution": "Some of these results are doubtful; see the notes after them.", "values": {"magnetic_order": "ferromagnetic", "kind_of_order_is_decided_in_this_method": false, "net_moment_μB_per_formula_unit": 1.0, "magnetisation_T": 0.049, "site_moments_μB": {"Ag": -0.03, "Cr": 1.46, "Se": -0.08}, "spin_polarisation_at_fermi_level_percent": 100, "whole_band_gap_of_the_insulating_spin_eV": 1.68, "list_of_orders": [{"order": "parallel spins", "energy_meV_per_magnetic_atom": 0}, {"order": "spins opposed in none of the Cr–Cr pairs at 6.09 Å, half at 6.94 Å and none at 7.29 Å", "energy_meV_per_magnetic_atom": 1.3}, {"order": "spins opposed in none of the Cr–Cr pairs at 6.09 Å, all at 6.94 Å and none at 7.29 Å", "energy_meV_per_magnetic_atom": 2.6}, {"order": "spins opposed in none of the Cr–Cr pairs at 6.09 Å, half at 6.94 Å and all at 7.29 Å", "energy_meV_per_magnetic_atom": 14.7}, {"order": "spins opposed in all of the Cr–Cr pairs at 6.09 Å, 1/4 at 6.94 Å and half at 7.29 Å", "energy_meV_per_magnetic_atom": 22}]}, "structure": {"origin_choice": 2, "cell": {"a": 6.088, "b": 13.247, "c": 23.617}, "sites": [["Rb", "16g", 0.125, 0.125, 0.4437], ["Ag", "8a", 0.125, 0.125, 0.125], ["Cr", "8b", 0.125, 0.125, 0.625], ["Se", "32h", 0.0839, 0.2737, 0.932]], "relaxed_in": "r²SCAN+rVV10", "starting_structure": "a calculated one, made by putting other elements into a structure from the Materials Project or the Crystallography Open Database and relaxing it with the learned potential PET-OMat"}, "ground_state": {"method": "r²SCAN+rVV10", "program": "dft", "energy_above_hull_meV_per_atom": 96}, "notes_on_the_results": {"notes": ["By their coarse meshes of k-points, the list's energies can be several meV off.", "The magnetic order is undecided, since the lowest states are too close to rank with confidence. One of them has opposed spins and no net moment, and the values are for another.", "This is the lowest state found from 12 collinear starts. The list's distances and energies, per Cr, are from rougher runs with fewer k-points, on the structure relaxed from parallel spins. With the full k-points, and relaxed only where that promised a gain, the best other state lies 1.7 meV per Cr higher. The list leaves out further states, from +24 up.", "It is a half-metal, with its gap in the minority spin."]}}